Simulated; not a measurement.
{"material": "amorphous SiO₂/largely crystalline HfO₂ with an oxide layer of 75% Na and 25% In", "family": "dipole layers between amorphous silica and largely crystalline hafnia", "design": {"dopant": "In", "codopant": "Na", "share": 75}, "added_cations_1e14_per_cm2": {"In": 1.81, "Na": 5.44}, "method": "Learned potentials made this structure. NEP89 quenched the two films, and PET-MAD relaxed them, and then, with every mass set to 25 u, melted the middle of the stack at 5000 K, held it at 3200 K for 4.5 ps, cooled it to 1400 K in 9 ps and then to 100 K, and relaxed it. r²SCAN at 500 eV (PAW, Γ point, dipole correction) then relaxed it for up to 12 steps, towards 0.12 eV/Å. Atoms tagged 0 stayed where the potentials put them, and those tagged 2 moved as one body. The undoped stacks' and crystalline oxides' values were calculated beforehand in the DFT code, with the same PAW files. A threshold shift is the vacuum step of a blank, which is the same stack with a layer of HfO₂, less this stack's.", "check_against_measurements": "This method missed its check: for six elements, differences between mean shifts were 0.32 V off, where 0.25 was allowed and predicting no change gives 0.44. That supports a large change's direction, and not its size. The other quantities are unchecked. No measured shift was compared for In. No measured shift was compared for Na.", "limits": "There is no silicon channel, gate metal or fixed charge, and the layer was put at the interface by hand. The potentials have no explicit long-range electrostatics. PET-MAD's energies favour large dipoles more than r²SCAN's do, so it probably exaggerates differences between layers. The slab's free faces can set its gap. The melt's height is fixed by an assumed volume for each oxide, which the added thickness mostly repeats.", "note": "This is one small glass. Its step scatters from glass to glass by 0.6 to 1.2 V, depending on the layer, so only the mean of many is a prediction. A state's shares are as the DFT code divides it among the atoms, and another division would give other shares.", "zero_of_the_shifts": "The blank only adds HfO₂ to HfO₂, which should shift nothing, yet its vacuum step lies 0.26 ± 0.05 V from that of the stack with no layer, for an unknown cause. So the zero of these shifts is unsure by about that much, and those from the blank were mostly more negative than the measured ones.", "threshold_shift_of_all_cells_V": {"mean": -1.382, "standard_error": 0.087, "cells": 126, "mean_from_the_stack_with_no_layer": -1.115}, "r2SCAN": {"vacuum_step_hafnia_less_silica_eV": -0.189, "slab_gap_eV": 3.884, "highest_filled_state_shares": {"O": 0.94, "Si": 0.0, "Hf": 0.05, "Na": 0.01, "In": 0.0}, "lowest_empty_state_shares": {"O": 0.57, "Si": 0.09, "Hf": 0.03, "Na": 0.07, "In": 0.24}, "threshold_shift_V": -1.396, "largest_force_left_eV_per_angstrom": 0.057, "dopants": {"In": {"effective_coordination_number": 4.41, "oxygen_bond_angstrom": 2.079, "share_of_its_oxygens_on_Si": 0.67, "share_of_its_oxygens_on_Hf": 0.44}, "Na": {"effective_coordination_number": 4.11, "oxygen_bond_angstrom": 2.374, "share_of_its_oxygens_on_Si": 0.59, "share_of_its_oxygens_on_Hf": 0.55}}, "Si_O_Si_bridges": 43, "oxygens_on_one_Si": 10, "O_O_bonds": 0}, "structure_from_the_learned_potentials": {"cell_angstrom": [10.5, 10.5, 28.0], "elements": "O O Si O O O O Si O O O Si O O O Si O Si Si O O O O O O O Si O Si Si O O O Si O O Si O Si O Si O O O O Si O O Si O Si O O O O Si O O Si O O Si Si O O Si Si O Si Si O O O Hf O Hf O Hf Hf Hf Hf Hf O O O O O Hf O O O O O O O Hf O Hf O Hf O Hf O O Hf O Hf O Hf O O O Hf O O O O Hf O O O O O Hf O Hf Hf O O O Hf O Hf O O O O Hf O Hf O O O O O Na O O Na Na O O Na In Na Na In O", "tags": "01110110011110011111010011011001010100000110011000001100011110110000110111122212122222121112121122212221112212111122212212121121121111112222212111111111111111", "positions_angstrom": [[8.967, 6.445, 8.095], [3.431, 7.988, 11.51], [3.011, 3.62, 11.525], [4.942, 6.738, 9.675], [9.405, 0.626, 7.981], [5.544, 6.808, 12.301], [9.194, 4.999, 10.244], [9.169, 3.607, 6.226], [5.308, 5.463, 5.267], [5.809, 4.469, 13.662], [7.136, 9.288, 12.542], [5.799, 9.641, 15.289], [4.008, 4.889, 11.726], [7.286, 8.563, 7.858], [1.901, 3.538, 7.508], [2.694, 9.348, 11.031], [5.63, 9.002, 10.519], [2.078, 4.387, 8.871], [6.783, 9.973, 11.185], [2.587, 9.428, 9.432], [4.008, 9.13, 7.348], [3.677, 4.648, 8.956], [6.119, 5.39, 7.7], [0.86, 5.498, 8.768], [3.561, 0.154, 11.394], [5.95, 0.551, 14.58], [3.455, 10.267, 8.343], [6.792, 4.896, 11.2], [9.391, 10.33, 9.406], [6.698, 5.622, 6.148], [3.082, 10.198, 5.186], [7.937, 10.281, 10.082], [2.336, 0.606, 7.519], [0.27, 0.048, 12.116], [7.866, 4.524, 5.801], [1.304, 9.286, 11.848], [9.377, 0.523, 6.354], [7.292, 7.122, 5.792], [1.704, 3.716, 5.905], [3.676, 7.601, 5.052], [1.979, 0.696, 5.924], [10.362, 0.521, 10.538], [7.105, 8.608, 15.207], [3.804, 6.419, 7.232], [4.608, 0.813, 8.866], [0.873, 2.653, 13.482], [6.048, 0.942, 11.214], [8.884, 2.026, 5.902], [8.414, 7.812, 8.769], [9.402, 3.874, 7.811], [4.685, 5.792, 8.423], [0.396, 0.261, 5.776], [1.83, 3.722, 10.353], [0.832, 2.429, 15.108], [2.661, 4.949, 5.342], [9.754, 5.168, 8.716], [0.123, 4.007, 5.544], [8.532, 6.402, 12.581], [5.541, 5.143, 12.233], [4.069, 2.557, 10.929], [7.805, 7.246, 10.18], [7.172, 8.71, 6.225], [8.095, 5.92, 11.12], [9.563, 10.2, 13.056], [8.358, 9.813, 5.856], [4.127, 9.036, 5.731], [3.829, 6.07, 5.649], [2.122, 2.226, 5.348], [4.951, 7.629, 11.013], [4.592, 1.102, 10.55], [5.762, 9.239, 5.559], [9.703, 8.773, 9.046], [0.263, 5.063, 15.553], [7.601, 3.221, 17.57], [2.347, 7.273, 16.195], [3.891, 9.435, 21.413], [0.39, 5.554, 22.893], [2.138, 1.599, 22.517], [3.77, 8.278, 17.102], [7.387, 4.191, 21.423], [5.616, 5.781, 18.739], [2.14, 6.851, 22.521], [9.129, 5.601, 20.942], [7.391, 7.999, 22.948], [9.127, 0.351, 20.93], [0.389, 7.997, 22.944], [3.937, 9.577, 19.26], [0.389, 4.188, 21.419], [5.708, 9.804, 17.008], [5.659, 7.128, 17.114], [7.168, 1.567, 18.617], [5.642, 8.321, 21.132], [4.015, 2.56, 15.744], [2.138, 5.6, 20.938], [0.402, 10.126, 19.201], [0.335, 6.894, 16.152], [7.386, 2.746, 22.946], [7.388, 9.437, 21.414], [9.136, 3.075, 21.13], [9.163, 5.843, 18.803], [9.138, 8.321, 21.129], [0.388, 9.436, 21.415], [7.383, 0.304, 22.888], [0.493, 6.858, 18.349], [7.448, 8.283, 17.413], [8.751, 9.831, 17.083], [9.135, 1.6, 22.516], [5.637, 3.074, 21.132], [2.256, 0.389, 18.729], [5.64, 5.603, 20.94], [9.522, 2.026, 17.586], [7.413, 4.434, 19.296], [0.445, 3.451, 16.856], [4.431, 8.77, 15.083], [3.89, 0.301, 22.886], [2.14, 3.072, 21.127], [0.389, 2.744, 22.939], [9.065, 0.394, 18.664], [5.636, 0.352, 20.928], [3.889, 7.996, 22.944], [8.903, 7.024, 16.959], [2.139, 8.321, 21.129], [3.731, 6.909, 18.688], [5.64, 6.85, 22.526], [4.152, 1.603, 18.706], [3.72, 3.209, 17.573], [5.637, 1.597, 22.516], [0.38, 4.472, 19.324], [3.885, 4.436, 19.318], [0.381, 0.304, 22.886], [5.629, 0.273, 18.849], [9.146, 4.474, 17.363], [2.076, 5.736, 18.88], [7.379, 6.917, 18.992], [10.033, 3.216, 12.897], [7.555, 2.871, 15.604], [7.386, 5.554, 22.904], [9.138, 6.852, 22.525], [3.886, 2.744, 22.946], [3.889, 4.188, 21.42], [2.136, 0.349, 20.934], [1.837, 2.102, 17.764], [3.889, 5.554, 22.895], [2.57, 9.901, 17.073], [7.353, 9.564, 19.249], [9.896, 2.883, 10.782], [10.384, 7.9, 14.557], [1.207, 1.152, 12.83], [8.888, 0.898, 15.147], [5.677, 6.636, 14.846], [2.202, 4.554, 17.266], [5.656, 4.182, 17.4], [2.552, 0.876, 15.348], [8.648, 8.347, 13.559], [8.889, 4.598, 14.168], [2.3, 8.073, 13.921], [5.744, 2.628, 14.734], [2.276, 3.39, 12.938]]}, "structure_after_r2SCAN": {"cell_angstrom": [10.5, 10.5, 28.0], "elements": "O O Si O O O O Si O O O Si O O O Si O Si Si O O O O O O O Si O Si Si O O O Si O O Si O Si O Si O O O O Si O O Si O Si O O O O Si O O Si O O Si Si O O Si Si O Si Si O O O Hf O Hf O Hf Hf Hf Hf Hf O O O O O Hf O O O O O O O Hf O Hf O Hf O Hf O O Hf O Hf O Hf O O O Hf O O O O Hf O O O O O Hf O Hf Hf O O O Hf O Hf O O O O Hf O Hf O O O O O Na O O Na Na O O Na In Na Na In O", "tags": "01110110011110011111010011011001010100000110011000001100011110110000110111122212122222121112121122212221112212111122212212121121121111112222212111111111111111", "positions_angstrom": [[8.967, 6.445, 8.095], [3.478, 8.018, 11.49], [3.057, 3.656, 11.476], [4.944, 6.775, 9.635], [9.405, 0.626, 7.981], [5.595, 6.829, 12.231], [9.213, 4.996, 10.236], [9.169, 3.607, 6.226], [5.308, 5.463, 5.267], [5.857, 4.492, 13.546], [7.253, 9.199, 12.402], [6.06, 9.672, 15.01], [4.036, 4.942, 11.625], [7.286, 8.563, 7.858], [1.901, 3.538, 7.508], [2.726, 9.369, 11.016], [5.645, 9.042, 10.457], [2.078, 4.39, 8.865], [6.819, 9.983, 11.131], [2.595, 9.427, 9.422], [4.008, 9.13, 7.348], [3.678, 4.648, 8.938], [6.119, 5.39, 7.7], [0.86, 5.498, 8.768], [3.592, 0.173, 11.38], [6.246, 0.564, 14.275], [3.455, 10.267, 8.343], [6.803, 4.911, 11.095], [9.411, 10.328, 9.387], [6.698, 5.622, 6.148], [3.082, 10.198, 5.186], [7.944, 10.339, 10.018], [2.336, 0.606, 7.519], [0.338, 0.107, 12.048], [7.866, 4.524, 5.801], [1.337, 9.321, 11.816], [9.377, 0.523, 6.354], [7.292, 7.122, 5.792], [1.704, 3.716, 5.905], [3.676, 7.601, 5.052], [1.979, 0.696, 5.924], [10.409, 0.53, 10.47], [7.359, 8.628, 14.994], [3.804, 6.419, 7.232], [4.608, 0.813, 8.866], [0.935, 2.73, 13.376], [6.076, 0.949, 11.207], [8.884, 2.026, 5.902], [8.414, 7.812, 8.769], [9.402, 3.874, 7.811], [4.685, 5.792, 8.423], [0.396, 0.261, 5.776], [1.853, 3.699, 10.326], [0.925, 2.447, 14.976], [2.661, 4.949, 5.342], [9.754, 5.168, 8.716], [0.123, 4.007, 5.544], [8.57, 6.382, 12.553], [5.566, 5.17, 12.137], [4.121, 2.581, 10.91], [7.813, 7.252, 10.173], [7.172, 8.71, 6.225], [8.115, 5.917, 11.098], [9.613, 10.304, 12.977], [8.358, 9.813, 5.856], [4.127, 9.036, 5.731], [3.829, 6.07, 5.649], [2.122, 2.226, 5.348], [4.991, 7.665, 10.97], [4.622, 1.117, 10.539], [5.762, 9.239, 5.559], [9.707, 8.766, 9.044], [0.575, 5.155, 15.349], [7.857, 3.283, 17.288], [2.625, 7.346, 16.02], [4.179, 9.492, 21.093], [0.678, 5.611, 22.573], [2.426, 1.656, 22.197], [4.061, 8.387, 16.887], [7.675, 4.248, 21.103], [5.898, 5.838, 18.448], [2.428, 6.908, 22.201], [9.417, 5.658, 20.622], [7.679, 8.056, 22.628], [9.415, 0.408, 20.61], [0.677, 8.054, 22.624], [4.216, 9.62, 18.918], [0.677, 4.245, 21.099], [5.976, 9.886, 16.714], [5.941, 7.211, 16.872], [7.427, 1.626, 18.317], [5.93, 8.378, 20.812], [4.265, 2.514, 15.494], [2.426, 5.657, 20.618], [0.68, 10.188, 18.889], [0.619, 6.992, 15.894], [7.674, 2.803, 22.626], [7.676, 9.494, 21.094], [9.424, 3.132, 20.81], [9.429, 5.917, 18.498], [9.426, 8.378, 20.809], [0.676, 9.493, 21.095], [7.671, 0.361, 22.568], [0.76, 6.918, 18.106], [7.73, 8.369, 17.156], [9.039, 9.922, 16.785], [9.423, 1.657, 22.196], [5.925, 3.131, 20.812], [2.527, 0.463, 18.422], [5.928, 5.66, 20.62], [9.773, 2.141, 17.392], [7.678, 4.499, 18.99], [0.704, 3.566, 16.707], [4.698, 8.799, 14.826], [4.178, 0.358, 22.566], [2.428, 3.128, 20.807], [0.677, 2.801, 22.619], [9.341, 0.464, 18.378], [5.924, 0.408, 20.608], [4.177, 8.053, 22.624], [9.195, 7.124, 16.683], [2.427, 8.378, 20.809], [4.025, 6.984, 18.438], [5.928, 6.907, 22.206], [4.419, 1.666, 18.442], [3.999, 3.257, 17.285], [5.925, 1.654, 22.196], [0.671, 4.489, 18.948], [4.178, 4.504, 19.012], [0.669, 0.361, 22.566], [5.9, 0.354, 18.55], [9.353, 4.576, 17.03], [2.386, 5.818, 18.56], [7.67, 6.985, 18.717], [10.09, 3.287, 12.799], [7.796, 2.915, 15.333], [7.674, 5.611, 22.584], [9.426, 6.908, 22.205], [4.174, 2.8, 22.626], [4.177, 4.245, 21.1], [2.424, 0.406, 20.614], [2.109, 2.186, 17.511], [4.177, 5.61, 22.575], [2.83, 9.992, 16.764], [7.633, 9.632, 18.942], [9.821, 2.838, 10.732], [10.673, 7.932, 14.256], [1.28, 1.25, 12.67], [9.153, 1.012, 14.956], [5.918, 6.659, 14.66], [2.533, 4.624, 16.963], [5.922, 4.253, 17.09], [2.71, 0.952, 15.065], [8.85, 8.371, 13.421], [9.079, 4.688, 14.162], [2.628, 7.978, 13.745], [5.99, 2.61, 14.489], [2.34, 3.481, 12.896]]}, "run_times": ["melt and quench of 2 cells with the learned potential PET-MAD, 64 runs (158 atoms): 2,750 to 7,012 s each on 4 vCPUs (AMD EPYC, Intel Xeon).", "r²SCAN relaxation, 126 runs (158 atoms): 117 to 786 s each on 16 vCPUs (AMD EPYC, Intel Xeon).", "HSE06 single point, 4 runs (158 atoms): 365 to 646 s each on 16 vCPUs (AMD EPYC)."]}